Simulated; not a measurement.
{"formula": "SnS", "space_group": "Cmcm", "property": "band gap", "method": {"name": "HSE06, without phonons or spin–orbit coupling, but for the values that name the coupling", "program": "dft", "known_error": "In our tests on 150 semiconductors to which it gave 1 to 4 eV, HSE06 missed the measured gap by 0.3 eV on average, and was up to about 1 eV too narrow in ionic ones."}, "notes": ["HSE06's band edges were sought on its k-mesh, at points where the ground state's bands lie at or near their edges, and where its own levels pointed to a narrower gap. So a place that symmetry doesn't fix is usually taken from those bands, and is only rough.", "The change that spin–orbit coupling makes to the gap is from HSE06 made self-consistent with it.", "Coordinates of k are in the reciprocal axes of the conventional cell."], "values": {"band_gap_eV": 1.3, "gap_type": "indirect", "valence_top_at": "near k = (0.11, 1, 0)", "conduction_bottom_at": "near k = (0.38, 0, 0)", "least_direct_gap_eV": 1.7, "least_direct_gap_at": "zone-boundary point k = (0, 1, 0)", "band_gap_with_spin_orbit_eV": 1.3, "least_direct_gap_with_spin_orbit_eV": 1.69}, "measured": ["Measured on SnS (alpha-SnS, orthorhombic Pnma): band gap 1.05 eV.", "Measured on SnS (phase not stated): band gap 1.1 eV (indirect, bulk).", "Measured on SnS (orthorhombic, Pnma): band gap 1.08 eV (single crystal, 300 K, indirect, optical absorption).", "Measured on SnS (orthorhombic, Pnma): smallest direct gap 1.3 eV (approximate).", "Measured on SnS (orthorhombic puckered-layer (Pmcn), Pnma): smallest direct gap 1.28 eV (300 K, polarized reflection/transmission)."], "structure": {"cell": {"a": 3.718, "b": 11.406, "c": 5.657}, "sites": [["Sn", "4c", 0, 0.1469, 0.25], ["S", "4c", 0, 0.8035, 0.25]], "relaxed_in": "r²SCAN+rVV10", "starting_structure": "a calculated one from the Materials Project"}, "ground_state": {"method": "r²SCAN+rVV10", "program": "dft", "energy_above_hull_meV_per_atom": 111, "band_gap_eV": 0.85, "band_gap_with_spin_orbit_eV": 0.85, "magnetic_order": "none"}, "notes_on_the_results": {"notes": ["The remaining notes are on the crystal's structure and ground state.", "The crystal lies 111 meV per atom above another structure of this formula, a measured one (COD 8104281) in space group Pnma."]}, "run_times": {"this_property": ["HSE06 single point with band energies, 2 runs (4 atoms, bands at 3 k-points): 12 s (45 k-points) and 20 s (144 k-points) on 16 vCPUs (AMD EPYC).", "HSE06+SOC single point with band energies (4 atoms, 45 k-points, bands at 3 k-points): 48 s on 16 vCPUs (AMD EPYC).", "Together these used 21 vCPU-minutes."]}}